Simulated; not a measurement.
{"formula": "C2H8NNaO6P2", "space_group": "P-1", "property": "point defect", "of": {"defect": "H vacancy", "site": ["H", "2i", 0.2473, 0.9162, 0.9757]}, "method": {"name": "HSE06 supercell at one k-point, with the atoms held where r²SCAN+rVV10 left them after a search in PBEsol, and corrected for its size", "program": "VASP 6.6.1, with our DFT code for the band gap and the permittivities, and pydefect 0.10.1 for the correction"}, "notes": ["Only the nearest neighbours are listed, so longer bonds may be left out.", "The remaining notes are on the crystal's structure and ground state.", "The gap in r²SCAN+rVV10 is typically 20 to 30% too narrow, by our tests."], "caution": "Some of these results are doubtful; see the notes after them.", "values": {"host_band_gap_eV": 7.23, "stable_charges": [1, -1], "transition_levels": [{"charges": "+1/-1", "above_valence_band_eV": 2.07, "below_conduction_band_eV": 5.15}]}, "structure": {"cell": {"a": 5.502, "b": 7.965, "c": 8.99, "alpha": 98.56, "beta": 101.96, "gamma": 101.45}, "sites": [["Na", "2i", 0.0506, 0.3711, 0.3499], ["C", "2i", 0.2536, 0.1966, 0.7687], ["C", "2i", 0.3002, 0.2928, 0.9362], ["P", "2i", 0.3483, 0.9878, 0.7675], ["P", "2i", 0.4044, 0.3437, 0.6532], ["O", "2i", 0.1703, 0.8855, 0.8591], ["O", "2i", 0.2413, 0.4721, 0.6332], ["O", "2i", 0.2728, 0.8823, 0.6045], ["O", "2i", 0.3138, 0.5941, 0.2754], ["O", "2i", 0.3485, 0.2223, 0.4852], ["O", "2i", 0.3742, 0.9749, 0.1481], ["N", "2i", 0.028, 0.844, 0.3009], ["H", "2i", 0.0824, 0.8962, 0.4183], ["H", "2i", 0.0983, 0.7314, 0.289], ["H", "2i", 0.1316, 0.9254, 0.2441], ["H", "2i", 0.23, 0.4118, 0.9389], ["H", "2i", 0.2014, 0.2111, 1.0031], ["H", "2i", 0.2473, 0.9162, 0.9757], ["H", "2i", 0.4998, 0.188, 0.4549], ["H", "2i", 0.5033, 0.328, 0.9927]], "relaxed_in": "r²SCAN+rVV10", "starting_structure": "a measured one from the Crystallography Open Database"}, "ground_state": {"method": "r²SCAN+rVV10", "program": "our DFT code", "energy_above_hull_meV_per_atom": 82, "magnetic_order": "none"}, "notes_on_the_results": {"notes": ["Charges from +1 to −3 were calculated, in a supercell of 120 atoms whose images lie 10.5 Å apart. There, at one mean-value k-point, away from Γ, VASP relaxed eleven defect structures with PBEsol, and then, with r²SCAN+rVV10, the best at each charge that the defect held. A relaxation stops, often at its first step in the second functional, once it is predicted to gain under 4 meV more in the first or 8 meV in the second, and that gain is counted. One that runs out of steps may have up to 50 meV left. The size correction (after Kumagai and Oba) uses a static permittivity of 3.8 to 5.0 by axis. Of three sites it is on the one that is lowest at a charge of −1, by 0.38 and 0.58 eV in PBEsol. Its other charges were started only there, and on another site its levels may differ. Of the eight sites that H has, only three were calculated.", "VASP then ran HSE06 on three of the defect's structures and on the perfect cell, with the atoms held. Those are the states that were stable in r²SCAN or might become so, and the hybrid hasn't tested any other charge. The valence-band top is the perfect cell's highest level, moved by r²SCAN's step from its k-point to the true top, and the gap of 7.2 eV is HSE06's by our DFT code.", "As the Fermi level rises through the gap, the defect's charge goes from +1 to −1. (+1/−1) lies 2.07 eV above the valence-band top and 5.15 eV below the conduction-band bottom. It takes more than one electron at once (negative U), and there the charge 0 lies 0.87 eV higher.", "Counting from the valence-band top, the study from r²SCAN+rVV10's energies, in the same gap, has (+1/−1) at 2.09 eV.", "At a charge of −1, its nearest O (at first 1.02 Å away) moves about 0.3 Å outwards. At a charge of +1, one H atom nearby moves 1.4 Å, and then has 1 O at 1.00 Å.", "At a charge of +1, HSE06 leaves a force of 1.3 eV/Å, net of any in the perfect cell, on an atom, so that state might gain up to some tenths of an eV by relaxing.", "HSE06 often makes so wide a gap too narrow, by a few tenths of an eV or, in the widest, by over 2 eV, so levels may lie further from one edge or both than is given, and one just inside the true gap may be missed."], "on_the_method": {"known_error": "This sort of defect wasn't checked systematically, but donors' levels deeper than 0.1 eV were 0.3 eV from measured ones on average, and anion vacancies' 0.5 eV."}}, "run_times": {"this_property": ["Our DFT code, r²SCAN single point, 2 runs (40 atoms): 6 s (24 k-points) and 15 s (112 k-points) on 16 vCPUs (AMD EPYC).", "Our DFT code, r²SCAN single point with band energies, 2 runs (40 atoms, 24 k-points): 11 s (bands at 15 k-points) and 19 s (bands at 112 k-points) on 16 vCPUs (AMD EPYC).", "Our DFT code, HSE06 single point with band energies (40 atoms, 16 k-points, bands at 1 k-point): 1.8 min on 16 vCPUs (AMD EPYC).", "Our DFT code, r²SCAN single point with band energies (40 atoms, 72 k-points, bands at 4 k-points): 13 s on 16 vCPUs (AMD EPYC).", "Our DFT code, r²SCAN DFPT Γ-point phonons, permittivity and Born charges with their ground state (40 atoms, 24 k-points, further k-points of its own for the field's response): 93 s on 16 vCPUs (AMD EPYC).", "pydefect, finite-size charge corrections, 14 runs: 2 to 3 s each on 4 vCPUs, summing to 33 s.", "Its runs, timed or not, include those on the perfect crystal, and the semilocal search for the defect's structures."]}}